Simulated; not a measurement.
{"formula": "YbH2", "space_group": "Pnma", "property": "band gap", "method": {"name": "HSE06, without phonons or spin–orbit coupling, but for the values that name the coupling", "program": "dft", "known_error": "In our tests on two compounds of divalent ytterbium, HSE06's gap without spin–orbit coupling was 0.3 and 0.85 eV narrower than the measured one."}, "notes": ["HSE06's band edges were sought on its k-mesh, at points where the ground state's bands lie at or near their edges, and where its own levels pointed to a narrower gap. So a place that symmetry doesn't fix is usually taken from those bands, and is only rough.", "The change that spin–orbit coupling makes to the gap is from HSE06 made self-consistent with it.", "HSE06 puts ytterbium's filled 4f levels too high, so a gap that starts from them is too narrow, and far too narrow with the coupling.", "Coordinates of k are in the reciprocal axes of the conventional cell.", "The remaining notes are on the crystal's structure and ground state.", "r²SCAN binds trivalent Yb too weakly, by about 0.6 eV for each Yb atom beyond its usual error, and divalent YbCl₂ by 0.4, in our tests against measurement.", "r²SCAN puts ytterbium's filled 4f states too high, so the real gap may be much wider than r²SCAN's.", "The ground state's two gaps alone don't show whether spin–orbit coupling has inverted the bands."], "values": {"band_gap_eV": 1.82, "gap_type": "indirect", "valence_top_at": "zone-boundary point k = (0.5, 0, 0)", "conduction_bottom_at": "near k = (0.43, 0.37, 0)", "least_direct_gap_eV": 1.93, "least_direct_gap_at": "near k = (0.43, 0.37, 0)", "band_gap_with_spin_orbit_eV": 1.36, "least_direct_gap_with_spin_orbit_eV": 1.41}, "structure": {"cell": {"a": 5.734, "b": 3.471, "c": 6.61}, "sites": [["Yb", "4c", 0.2421, 0.25, 0.1133], ["H", "4c", 0.3574, 0.25, 0.43], ["H", "4c", 0.4695, 0.25, 0.8214]], "relaxed_in": "r²SCAN", "starting_structure": "a calculated one from the Materials Project"}, "ground_state": {"method": "r²SCAN", "program": "dft", "energy_above_hull_meV_per_atom": 0, "band_gap_eV": 0.38, "band_gap_with_spin_orbit_eV": 0.15, "magnetic_order": "none"}, "run_times": {"this_property": ["HSE06 single point with band energies (12 atoms, 108 k-points, bands at 9 k-points): 1.9 min on 16 vCPUs (AMD EPYC).", "HSE06+SOC single point with band energies (12 atoms, 108 k-points, bands at 4 k-points): 8.4 min on 16 vCPUs (AMD EPYC).", "Together these used 2.7 vCPU-hours."]}}